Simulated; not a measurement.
{"material": "amorphous SiO₂/largely crystalline HfO₂ with an oxide layer of 75% Gd and 25% Mg", "family": "dipole layers between amorphous silica and largely crystalline hafnia", "design": {"dopant": "Gd", "codopant": "Mg", "share": 25}, "added_cations_1e14_per_cm2": {"Gd": 5.44, "Mg": 1.81}, "method": "Learned potentials made this structure. NEP89 quenched the two films, and PET-MAD relaxed them, and then, with every mass set to 25 u, melted the middle of the stack at 5000 K, held it at 3200 K for 4.5 ps, cooled it to 1400 K in 9 ps and then to 100 K, and relaxed it. r²SCAN in VASP at 420 eV (PAW, Γ point, dipole correction) then relaxed it for up to 12 steps, towards 0.12 eV/Å. Atoms tagged 0 stayed where the potentials put them, and those tagged 2 moved as one body. A threshold shift is the vacuum step of a blank, which is the same stack with a layer of HfO₂, less this stack's. The learned potential is poor for open 4f shells, so it melted Y in place of Gd, and only the DFT relaxation tells the two apart. There Gd is trivalent, with its 4f electrons held in the core, so their levels are left out of the gap. Our DFT code has no PAW file of Eu, Gd or Yb with 4f in the core, so VASP calculated these cells. The undoped ones are our DFT code's.", "check_against_measurements": "This method missed its check: for six elements, differences between mean shifts were 0.32 V off, where 0.25 was allowed and predicting no change gives 0.44. That supports a large change's direction, and not its size. The other quantities are unchecked. Measured with Gd alone, in other stacks: about −0.35 V from a cap of unknown dose, though +0.11 V without the gate's silicon overlayer (Caraveo-Frescas et al., Applied Physics Letters, 2012).", "limits": "There is no silicon channel, gate metal or fixed charge, and the layer was put at the interface by hand. The potentials have no explicit long-range electrostatics. PET-MAD's energies favour large dipoles more than r²SCAN's do, so it probably exaggerates differences between layers. The slab's free faces can set its gap. The melt's height is fixed by an assumed volume for each oxide, which the added thickness mostly repeats.", "note": "This is one small glass. Its step scatters from glass to glass by 0.6 to 1.2 V, depending on the layer, so only the mean of many is a prediction. A state's shares are of its weight inside VASP's PAW spheres, and another division would give other shares.", "zero_of_the_shifts": "The blank only adds HfO₂ to HfO₂, which should shift nothing, yet its vacuum step lies 0.26 ± 0.05 V from that of the stack with no layer, for an unknown cause. So the zero of these shifts is unsure by about that much, and those from the blank were mostly more negative than the measured ones.", "threshold_shift_of_all_cells_V": {"mean": -0.456, "standard_error": 0.075, "cells": 126, "mean_from_the_stack_with_no_layer": -0.186}, "r2SCAN": {"vacuum_step_hafnia_less_silica_eV": 0.89, "slab_gap_eV": 3.123, "highest_filled_state_shares": {"O": 0.95, "Si": 0.0, "Hf": 0.04, "Gd": 0.0, "Mg": 0.0}, "lowest_empty_state_shares": {"O": 0.57, "Si": 0.33, "Hf": 0.01, "Gd": 0.03, "Mg": 0.06}, "threshold_shift_V": -2.256, "largest_force_left_eV_per_angstrom": 0.174, "dopants": {"Gd": {"effective_coordination_number": 5.26, "oxygen_bond_angstrom": 2.286, "share_of_its_oxygens_on_Si": 0.31, "share_of_its_oxygens_on_Hf": 0.77}, "Mg": {"effective_coordination_number": 3.6, "oxygen_bond_angstrom": 1.993, "share_of_its_oxygens_on_Si": 0.88, "share_of_its_oxygens_on_Hf": 0.12}}, "Si_O_Si_bridges": 42, "oxygens_on_one_Si": 12, "O_O_bonds": 0}, "structure_from_the_learned_potentials": {"cell_angstrom": [10.5, 10.5, 29.0], "elements": "O O O O O Si Si O Si Si Si Si O O O O O O Si O O O Si O Si Si O Si Si O O O O O O Si O O O O Si O O O O Si Si Si O O O Si Si Si O O O O O O O Si O O O Si O O Si Si O O Hf O O O Hf Hf O O O O Hf O O Hf O O Hf O Hf O O O Hf O O O O O Hf Hf O O O O O O O Hf O O O O O O O Hf Hf Hf Hf O O O O O Hf O O Hf Hf O O Hf Hf O O Hf Hf O Hf Hf O O O O Gd Gd O Mg Gd O O Gd O O Gd O O Gd O Mg O", "tags": "0001110111010010110000111011001110100011000101001010110000100111100011111221121121211121112222111222211222222112111211222111222222121121121112211111111111111111111", "positions_angstrom": [[0.65, 7.372, 8.608], [7.923, 1.244, 8.837], [8.606, 9.774, 5.824], [2.502, 2.114, 13.434], [3.27, 9.221, 10.028], [7.194, 7.11, 9.99], [7.054, 9.508, 6.267], [5.799, 7.974, 10.195], [8.346, 2.767, 9.112], [6.221, 4.374, 10.835], [3.577, 5.791, 7.199], [4.255, 8.11, 10.887], [9.646, 9.429, 8.132], [1.666, 3.479, 5.272], [8.714, 7.849, 10.128], [0.365, 2.667, 7.37], [1.166, 10.235, 13.59], [3.444, 6.691, 10.824], [6.63, 6.561, 7.002], [2.725, 1.775, 6.894], [2.504, 6.864, 6.6], [7.392, 6.573, 8.447], [1.457, 1.07, 12.794], [2.005, 0.798, 11.231], [6.527, 0.132, 14.028], [6.426, 0.661, 8.574], [5.82, 0.914, 10.089], [9.212, 2.595, 11.77], [10.016, 9.482, 6.564], [9.395, 3.806, 5.499], [9.698, 2.8, 10.119], [2.322, 4.145, 10.773], [5.792, 0.658, 12.671], [0.58, 0.2, 6.381], [7.334, 1.254, 14.829], [1.262, 1.297, 7.383], [8.175, 3.65, 7.812], [7.003, 2.709, 5.573], [7.265, 3.526, 9.984], [4.874, 4.697, 10.053], [0.353, 3.848, 6.224], [1.536, 0.612, 8.812], [5.041, 6.431, 7.291], [5.856, 3.155, 11.883], [3.737, 4.37, 6.453], [8.343, 8.467, 14.721], [5.783, 1.675, 5.882], [3.136, 2.977, 5.888], [7.998, 1.54, 11.664], [4.432, 2.27, 5.155], [4.311, 8.522, 12.409], [7.929, 3.869, 6.226], [3.321, 5.208, 10.162], [1.912, 10.095, 10.099], [6.676, 9.743, 7.84], [6.801, 7.912, 6.097], [5.627, 1.62, 7.517], [6.175, 0.134, 5.44], [8.997, 7.303, 13.678], [0.434, 5.36, 6.84], [0.163, 8.031, 6.147], [10.064, 8.397, 9.327], [0.552, 9.208, 10.386], [7.016, 5.832, 11.068], [7.357, 7.851, 15.792], [0.928, 6.899, 7.053], [2.892, 5.455, 8.63], [7.207, 5.324, 6.115], [6.342, 1.605, 11.522], [3.074, 2.525, 14.927], [0.132, 1.99, 12.323], [9.75, 9.142, 15.225], [6.49, 2.685, 18.597], [1.534, 0.121, 21.832], [10.278, 8.226, 23.842], [6.893, 4.161, 19.868], [8.552, 0.1, 19.628], [3.281, 1.537, 22.315], [8.406, 1.748, 18.23], [10.262, 1.361, 20.18], [6.783, 0.167, 23.787], [1.808, 3.582, 18.585], [10.279, 6.786, 22.318], [1.134, 6.282, 17.862], [3.206, 6.147, 20.016], [8.481, 5.396, 19.759], [5.03, 7.9, 22.028], [1.594, 7.212, 14.233], [1.726, 10.177, 19.807], [3.534, 6.614, 16.075], [5.031, 9.374, 23.417], [8.542, 5.372, 21.833], [3.28, 0.168, 23.788], [8.527, 7.898, 22.031], [0.207, 2.389, 18.46], [10.326, 9.28, 20.08], [8.646, 6.617, 18.187], [6.777, 8.226, 23.845], [5.03, 2.652, 22.025], [6.782, 5.416, 23.787], [5.031, 4.123, 23.416], [1.401, 5.198, 19.559], [6.625, 5.069, 14.561], [10.283, 5.417, 23.792], [3.281, 5.418, 23.79], [3.281, 8.228, 23.843], [8.542, 0.12, 21.833], [1.533, 5.37, 21.833], [10.283, 0.166, 23.79], [8.38, 5.372, 13.893], [6.969, 3.681, 16.93], [8.531, 2.649, 22.03], [3.418, 9.015, 19.638], [6.784, 6.656, 20.194], [5.118, 6.708, 18.092], [1.53, 7.899, 22.032], [4.655, 2.378, 15.327], [3.414, 7.946, 17.741], [3.279, 6.788, 22.317], [6.778, 6.787, 22.318], [1.531, 9.373, 23.418], [4.953, 9.301, 17.654], [6.71, 1.357, 20.215], [2.747, 4.057, 15.274], [5.035, 0.124, 21.832], [10.282, 2.976, 23.84], [8.531, 9.372, 23.417], [6.779, 2.978, 23.841], [1.533, 2.649, 22.028], [1.533, 4.122, 23.417], [10.223, 7.9, 18.618], [3.283, 2.977, 23.842], [1.434, 0.791, 18.234], [5.133, 5.46, 19.66], [6.78, 1.539, 22.317], [10.311, 6.558, 20.215], [8.914, 9.351, 18.002], [8.534, 4.122, 23.417], [5.008, 10.415, 19.681], [5.146, 1.225, 18.052], [4.349, 0.407, 16.367], [10.282, 1.536, 22.316], [5.032, 5.373, 21.831], [3.307, 1.046, 20.257], [1.428, 8.783, 18.005], [6.826, 9.446, 19.641], [3.594, 8.093, 14.391], [1.338, 5.639, 15.718], [9.637, 4.693, 15.212], [1.27, 2.654, 10.443], [8.498, 2.653, 15.897], [2.547, 1.292, 15.845], [5.264, 9.993, 14.865], [5.08, 4.608, 16.154], [2.98, 9.313, 16.116], [9.958, 4.124, 19.339], [0.85, 10.397, 16.293], [4.82, 3.995, 18.345], [7.556, 9.431, 13.662], [6.941, 8.036, 17.934], [10.429, 1.946, 16.481], [0.262, 8.439, 13.66], [8.831, 3.944, 12.507]]}, "structure_after_r2SCAN": {"cell_angstrom": [10.5, 10.5, 29.0], "elements": "O O O O O Si Si O Si Si Si Si O O O O O O Si O O O Si O Si Si O Si Si O O O O O O Si O O O O Si O O O O Si Si Si O O O Si Si Si O O O O O O O Si O O O Si O O Si Si O O Hf O O O Hf Hf O O O O Hf O O Hf O O Hf O Hf O O O Hf O O O O O Hf Hf O O O O O O O Hf O O O O O O O Hf Hf Hf Hf O O O O O Hf O O Hf Hf O O Hf Hf O O Hf Hf O Hf Hf O O O O Gd Gd O Mg Gd O O Gd O O Gd O O Gd O Mg O", "tags": "0001110111010010110000111011001110100011000101001010110000100111100011111221121121211121112222111222211222222112111211222111222222121121121112211111111111111111111", "positions_angstrom": [[0.65, 7.372, 8.608], [7.923, 1.244, 8.837], [8.606, 9.774, 5.824], [2.391, 2.035, 13.46], [3.268, 9.253, 10.039], [7.183, 7.107, 9.999], [7.054, 9.508, 6.267], [5.79, 7.969, 10.19], [8.322, 2.775, 9.129], [6.189, 4.366, 10.836], [3.577, 5.791, 7.199], [4.246, 8.134, 10.899], [9.646, 9.429, 8.132], [1.666, 3.479, 5.272], [8.708, 7.843, 10.122], [0.365, 2.667, 7.37], [1.049, 10.115, 13.524], [3.417, 6.729, 10.794], [6.63, 6.561, 7.002], [2.725, 1.775, 6.894], [2.504, 6.864, 6.6], [7.392, 6.573, 8.447], [1.364, 0.984, 12.811], [1.934, 0.804, 11.238], [6.338, 0.094, 14.041], [6.426, 0.661, 8.574], [5.796, 0.896, 10.074], [9.122, 2.551, 11.8], [10.016, 9.482, 6.564], [9.395, 3.806, 5.499], [9.646, 2.805, 10.157], [2.278, 4.201, 10.802], [5.645, 0.653, 12.667], [0.58, 0.2, 6.381], [7.22, 1.193, 14.786], [1.262, 1.297, 7.383], [8.175, 3.65, 7.812], [7.003, 2.709, 5.573], [7.197, 3.526, 9.94], [4.838, 4.715, 10.074], [0.353, 3.848, 6.224], [1.536, 0.612, 8.812], [5.041, 6.431, 7.291], [5.82, 3.142, 11.867], [3.737, 4.37, 6.453], [8.132, 8.379, 14.647], [5.783, 1.675, 5.882], [3.136, 2.977, 5.888], [7.918, 1.494, 11.657], [4.432, 2.27, 5.155], [4.297, 8.501, 12.424], [7.929, 3.869, 6.226], [3.293, 5.237, 10.176], [1.9, 10.11, 10.1], [6.676, 9.743, 7.84], [6.801, 7.912, 6.097], [5.627, 1.62, 7.517], [6.175, 0.134, 5.44], [8.801, 7.252, 13.574], [0.434, 5.36, 6.84], [0.163, 8.031, 6.147], [10.06, 8.397, 9.336], [0.546, 9.211, 10.374], [7.002, 5.819, 11.059], [7.196, 7.687, 15.719], [0.928, 6.899, 7.053], [2.892, 5.455, 8.63], [7.207, 5.324, 6.115], [6.262, 1.574, 11.538], [2.917, 2.428, 14.988], [0.047, 1.943, 12.342], [9.524, 9.077, 15.149], [6.296, 2.512, 18.656], [1.319, -0.095, 21.837], [10.064, 8.011, 23.847], [6.678, 3.976, 19.927], [8.347, -0.081, 19.638], [3.066, 1.322, 22.32], [8.174, 1.555, 18.265], [10.031, 1.17, 20.204], [6.568, -0.048, 23.792], [1.634, 3.367, 18.78], [10.064, 6.57, 22.324], [0.969, 6.107, 17.91], [3.003, 5.968, 20.052], [8.264, 5.213, 19.776], [4.815, 7.685, 22.033], [1.388, 7.127, 14.169], [1.535, 9.977, 19.832], [3.33, 6.553, 16.039], [4.816, 9.158, 23.422], [8.327, 5.157, 21.838], [3.066, -0.047, 23.793], [8.313, 7.683, 22.036], [0.016, 2.237, 18.539], [10.131, 9.088, 20.1], [8.47, 6.44, 18.205], [6.562, 8.011, 23.85], [4.815, 2.436, 22.03], [6.567, 5.201, 23.792], [4.816, 3.908, 23.421], [1.198, 5.03, 19.621], [6.536, 4.852, 14.579], [10.069, 5.202, 23.797], [3.066, 5.203, 23.795], [3.067, 8.013, 23.848], [8.327, -0.095, 21.838], [1.318, 5.155, 21.838], [10.068, -0.049, 23.795], [8.229, 5.321, 13.889], [6.801, 3.605, 17.052], [8.316, 2.434, 22.035], [3.233, 8.826, 19.63], [6.564, 6.468, 20.175], [4.881, 6.48, 18.058], [1.315, 7.683, 22.037], [4.478, 2.255, 15.427], [3.213, 7.816, 17.745], [3.064, 6.573, 22.322], [6.563, 6.572, 22.324], [1.316, 9.158, 23.423], [4.748, 9.142, 17.642], [6.49, 1.161, 20.237], [2.584, 3.966, 15.284], [4.821, -0.091, 21.837], [10.068, 2.761, 23.845], [8.316, 9.157, 23.422], [6.564, 2.762, 23.846], [1.319, 2.434, 22.033], [1.318, 3.907, 23.422], [10.032, 7.72, 18.654], [3.068, 2.761, 23.847], [1.227, 0.622, 18.286], [4.92, 5.274, 19.69], [6.565, 1.324, 22.322], [10.089, 6.365, 20.233], [8.756, 9.188, 18.005], [8.319, 3.907, 23.422], [4.812, 10.236, 19.709], [4.942, 1.066, 18.098], [4.124, 0.3, 16.432], [10.067, 1.32, 22.321], [4.817, 5.158, 21.836], [3.101, 0.824, 20.264], [1.23, 8.604, 18.017], [6.628, 9.274, 19.622], [3.36, 8.056, 14.384], [1.154, 5.556, 15.726], [9.488, 4.656, 15.185], [1.201, 2.71, 10.637], [8.316, 2.634, 15.932], [2.33, 1.192, 15.857], [5.084, 9.992, 14.905], [4.906, 4.558, 16.253], [2.769, 9.226, 16.15], [9.73, 3.967, 19.299], [0.608, 10.276, 16.355], [4.618, 3.807, 18.396], [7.308, 9.353, 13.629], [6.746, 7.845, 17.923], [10.249, 1.887, 16.554], [0.066, 8.368, 13.632], [8.734, 3.91, 12.503]]}, "run_times": ["melt and quench of 2 cells with the learned potential PET-MAD, 64 runs (163 atoms): 2,871 to 4,697 s each on 4 vCPUs (AMD EPYC).", "r²SCAN relaxation in VASP, 126 runs (163 atoms): 988 to 4,144 s each on 16 vCPUs (AMD EPYC, Intel Xeon).", "HSE06 single point in VASP, 4 runs (163 atoms): 1,244 to 1,640 s each on 16 vCPUs (AMD EPYC, Intel Xeon)."]}